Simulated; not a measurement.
{"formula": "GeP2", "space_group": "Pbam", "property": "self-trapping of a carrier as a small polaron", "of": {"carrier": "hole"}, "method": {"name": "r²SCAN+rVV10 supercell at one k-point, searched from several distortions in PBEsol, with the carrier's self-interaction avoided by taking its energy from an orbital of the distorted, neutral cell and its forces from a run with a twentieth of it", "program": "VASP 6.6.1, with our DFT code for the permittivities", "known_error": "In 34 cases in oxides and halides, of which only three were free holes, it agreed with measurement on whether a carrier traps itself."}, "notes": ["Only a few of the crystal's bonds and sites were distorted, so a trap elsewhere isn't ruled out.", "The remaining notes are on the crystal's structure and ground state.", "The gap in r²SCAN+rVV10 is typically 20 to 30% too narrow, by our tests."], "caution": "The crystal's structure or ground state is in some doubt; see the notes after the results.", "structure": {"cell": {"a": 10.056, "b": 14.477, "c": 3.504}, "sites": [["Ge", "4g", 0.0849, 0.1429, 0], ["Ge", "4h", 0.1978, 0.7686, 0.5], ["P", "4g", 0.1561, 0.2957, 0], ["P", "4g", 0.2242, 0.5486, 0], ["P", "4h", 0.0542, 0.8959, 0.5], ["P", "4h", 0.1123, 0.6121, 0.5]], "relaxed_in": "r²SCAN+rVV10", "starting_structure": "a guess, made by putting other elements into another crystal's structure, and relaxing or resizing it with learned potentials"}, "values": {"trapping_energy_eV": 0.0}, "ground_state": {"method": "r²SCAN+rVV10", "program": "our DFT code", "energy_above_hull_meV_per_atom": 3, "magnetic_order": "none"}, "notes_on_the_results": {"notes": ["The supercell has 72 atoms, and its images lie 10.1 Å apart. In that cell, at one mean-value k-point, away from Γ, VASP relaxed five starting distortions with PBEsol, in which none bound the hole, and then the likeliest of them with r²SCAN+rVV10. In r²SCAN+rVV10, at that k-point, the undistorted cell's highest filled orbital is 78% on P and 22% on Ge, counting only what lies within spheres about the atoms.", "No self-trapped hole was found. From the likeliest starting structure it spread too far to count as localised in both functionals, even when the forces that it exerts on the atoms were artificially increased. So the trapping energy is given as 0. A large polaron, wider than the cell, isn't ruled out.", "A starting distortion around a single atom was calculated for P, and for no other element. A lower state may have been missed, since the starting structures covered none of the two sites of Ge and three of the four sites of P.", "The remaining notes are on the crystal's structure and ground state.", "Learned potentials relaxed some other structures of this formula and put them higher, and DFT didn't calculate them, so one may still be lower."]}, "run_times": {"this_property": ["Our DFT code, r²SCAN single point (24 atoms, 20 k-points): 12 s on 4 vCPUs (AMD EPYC).", "Our DFT code, r²SCAN single point (24 atoms, 84 k-points): 12 s on 16 vCPUs (AMD EPYC).", "Our DFT code, r²SCAN single point with band energies, 2 runs (24 atoms, 20 k-points): 8 s (bands at 14 k-points) and 15 s (bands at 43 k-points) on 16 vCPUs (AMD EPYC).", "Our DFT code, r²SCAN single point with band energies, 2 runs (24 atoms, 20 k-points): 14 s (bands at 7 k-points) and 17 s (bands at 12 k-points) on 4 vCPUs (AMD EPYC).", "Our DFT code, r²SCAN DFPT Γ-point phonons, permittivity and Born charges with their ground state (24 atoms, 60 k-points, further k-points of its own for the field's response): 7.1 min on 16 vCPUs (Intel Xeon)."]}}